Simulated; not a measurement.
{"material": "amorphous Hf₂Ta₂O₉ on Si", "family": "amorphous insulators on silicon, germanium and other cubic channels", "design": {"channel": "Si", "host": "Ta", "guest": "Hf", "share": 0.5, "nitrogen": 0}, "what": "one periodic stack of amorphous Hf₂Ta₂O₉ and Si(001), with two interfaces", "formula": "Hf16Ta16O88Si88", "method": "A stack is periodic, with two abrupt interfaces on Si(001), and has no native oxide, interlayer, hydrogen or fixed charge. The insulator has just enough extra anions to take the electrons of the faces' cut bonds. The insulator was melted and quenched between the faces by the learned potential PET-MAD, with every mass set to 25 u, under restraints that keep the channel whole, its back bonds free of anions, the anions apart and the film unpolarised. Then r²SCAN relaxed it for up to about eight steps at one k-point, with the channel's inner planes held, and lined up the two sides by the potentials at their atoms. The insulator's edges are medians over 6 cells of the glass alone, which PET-MAD quenched and r²SCAN relaxed. They are from PBE0 with 1/ε∞ of exact exchange, in one snapshot of PET-MAD's zero-point and 300 K vibrations. The channel's edges are HSE06's at r²SCAN's lattice, with the valence edge raised as spin–orbit coupling raises r²SCAN's. The code is our DFT code, but for the channel's lattice and spin–orbit shift and the glass's ε∞, which are VASP's.", "check_against_measurements": {"summary": "This method failed its check, against internal photoemission from one group on 12 channels and photoemission from seven groups on silicon. Between channels, a change in the insulator's conduction edge over the channel's valence edge was 0.68 eV off (root mean square), where 0.5 was allowed and predicting no change gives 0.70. A change of insulator was 0.69 eV off for electrons, against 0.64, and 0.87 for holes, against 0.92. Without silica, both were about twice as far off as predicting no change. Against internal photoemission, the conduction edges of insulators other than silica lay 0.5 eV too low on silicon, on average, and 0.5 eV too high on germanium. Barriers for holes were 0.7 eV too high on average, and Al₂O₃'s and HfO₂'s on silicon 0.9 to 2.3 eV too high. Nine of the alloy channels weren't compared, SiGe among them. The channel's gap, which the barrier for electrons subtracts, is unchecked, as are the density, the permittivity and the bonds.", "properties": {}}, "caveats": ["The potential feels no long-range field, and it sets where the ions near the interface end up, and so the interface's dipole. Melting eight pairs again in r²SCAN moved their mean barriers by up to 0.7 eV, and the standard errors leave that out.", "A stack has a gap if r²SCAN gives it over 0.3 eV at its one k-point. The others are averaged in, and the mean is unsound if they are the majority.", "By our own rule, a cell is partly crystallised if its cations' strongest Bragg peak is over half a perfect crystal's. Glassy ones have 0.15 to 0.4 of it, and some lie between.", "The hybrid's gaps of these glasses can miss those of real films by about 2 eV either way. Silica's is 9.9 eV against a measured 8.9 (Afanas'ev and Stesmans, 2000)."], "against_photoemission": "This very pair wasn't compared. In the check's Al₂Hf₂O₇ on Si, the insulator's conduction edge over the channel's valence edge is 0.76 eV below one group's measured value, and the barrier for holes is 1.77 eV above one group's measured value. In the check's HfO₂ on Si, the insulator's conduction edge over the channel's valence edge is 0.65 eV below the median of 3 series of measurements (whose values span 0.1 eV), and the barrier for holes is 1.12 eV above the median of 6 series of measurements (whose values span 0.6 eV). In the check's Hf₀.₇Si₀.₃O₂ on Si, the insulator's conduction edge over the channel's valence edge is 0.37 eV below the median of 2 series of measurements (whose values span 0.5 eV), and the barrier for holes is 1.20 eV above the median of 2 series of measurements (whose values span 0.6 eV). In the check's Hf₀.₉Si₀.₁O₂ on Si, the insulator's conduction edge over the channel's valence edge is 0.25 eV below one group's measured value, and the barrier for holes is 0.63 eV above one group's measured value. In the check's Ta₂O₅ on Si, the barrier for holes is 0.53 eV above one group's measured value. This design may miss by another amount.", "this_stack": {"electron_barrier_ev": 0.866, "hole_barrier_ev": 3.896, "r2scan_gap_at_one_k_point_ev": 0.982}, "mean_of_all_stacks": {"electron_barrier_ev": 1.043, "hole_barrier_ev": 3.718, "percent_with_a_gap": 100.0}, "partly_crystallised": false, "strongest_bragg_peak_of_the_cations": 0.302, "mean_atom_of_the_channel_faces": {"bonds_to_insulator_anions": 2.0, "bonds_to_insulator_cations": 0.0, "bonds_along_the_face": 0.0, "share_with_under_four_bonds": 0.0}, "largest_force_left_ev_angstrom": 0.068, "quench_ps": 13.8, "structure_from_learned_potential": {"lattice_angstrom": [[10.88, 0.0, 0.0], [0.0, 10.88, 0.0], [0.0, 0.0, 29.059]], "sites_fractional": [["Si", 0.0332, 0.0273, 0.4653], ["Si", 0.2472, 0.2245, 0.4749], ["Si", 0.983, 0.4625, 0.4701], ["Si", 0.2782, 0.7655, 0.4608], ["Si", 0.4702, 0.98, 0.4742], ["Si", 0.7765, 0.2573, 0.4677], ["Si", 0.5211, 0.5262, 0.4651], ["Si", 0.7244, 0.7336, 0.475], ["Si", 0.1356, 0.369, 0.4247], ["Si", 0.3777, 0.1217, 0.4228], ["Si", 0.1309, 0.8777, 0.4195], ["Si", 0.3866, 0.6285, 0.4154], ["Si", 0.6293, 0.3721, 0.424], ["Si", 0.8865, 0.1274, 0.4186], ["Si", 0.6254, 0.8796, 0.4267], ["Si", 0.8763, 0.6242, 0.4283], ["Si", 0.0081, 0.2548, 0.3736], ["Si", 0.2532, 0.0029, 0.3734], ["Si", 0.9981, 0.7484, 0.3771], ["Si", 0.2513, 0.4994, 0.3753], ["Si", 0.5016, 0.2507, 0.3764], ["Si", 0.7514, 0.0004, 0.3766], ["Si", 0.5093, 0.7595, 0.3732], ["Si", 0.7529, 0.5019, 0.3768], ["Si", 0.125, 0.125, 0.3276], ["Si", 0.375, 0.375, 0.3276], ["Si", 0.125, 0.625, 0.3276], ["Si", 0.375, 0.875, 0.3276], ["Si", 0.625, 0.125, 0.3276], ["Si", 0.875, 0.375, 0.3276], ["Si", 0.625, 0.625, 0.3276], ["Si", 0.875, 0.875, 0.3276], ["Si", 0.0, 0.0, 0.2808], ["Si", 0.25, 0.25, 0.2808], ["Si", 0.0, 0.5, 0.2808], ["Si", 0.25, 0.75, 0.2808], ["Si", 0.5, 0.0, 0.2808], ["Si", 0.75, 0.25, 0.2808], ["Si", 0.5, 0.5, 0.2808], ["Si", 0.75, 0.75, 0.2808], ["Si", 0.125, 0.375, 0.234], ["Si", 0.375, 0.125, 0.234], ["Si", 0.125, 0.875, 0.234], ["Si", 0.375, 0.625, 0.234], ["Si", 0.625, 0.375, 0.234], ["Si", 0.875, 0.125, 0.234], ["Si", 0.625, 0.875, 0.234], ["Si", 0.875, 0.625, 0.234], ["Si", 0.0, 0.25, 0.1872], ["Si", 0.25, 0.0, 0.1872], ["Si", 0.0, 0.75, 0.1872], ["Si", 0.25, 0.5, 0.1872], ["Si", 0.5, 0.25, 0.1872], ["Si", 0.75, 0.0, 0.1872], ["Si", 0.5, 0.75, 0.1872], ["Si", 0.75, 0.5, 0.1872], ["Si", 0.125, 0.125, 0.1404], ["Si", 0.375, 0.375, 0.1404], ["Si", 0.125, 0.625, 0.1404], ["Si", 0.375, 0.875, 0.1404], ["Si", 0.625, 0.125, 0.1404], ["Si", 0.875, 0.375, 0.1404], ["Si", 0.625, 0.625, 0.1404], ["Si", 0.875, 0.875, 0.1404], ["Si", 0.0025, 0.994, 0.0928], ["Si", 0.2521, 0.2499, 0.093], ["Si", 0.0017, 0.4983, 0.0912], ["Si", 0.2516, 0.7527, 0.093], ["Si", 0.5004, 0.9942, 0.0949], ["Si", 0.7528, 0.2513, 0.0929], ["Si", 0.5021, 0.4974, 0.0931], ["Si", 0.7538, 0.7507, 0.0927], ["Si", 0.1317, 0.3735, 0.0434], ["Si", 0.3758, 0.1165, 0.049], ["Si", 0.128, 0.8728, 0.0432], ["Si", 0.3825, 0.6306, 0.0479], ["Si", 0.6288, 0.3754, 0.0446], ["Si", 0.8786, 0.1221, 0.0475], ["Si", 0.6223, 0.8718, 0.0468], ["Si", 0.8825, 0.6321, 0.0441], ["Si", 0.0246, 0.2206, 0.0003], ["Si", 0.2351, 0.0188, 0.998], ["Si", 0.033, 0.7268, 0.9926], ["Si", 0.2457, 0.5249, 0.0013], ["Si", 0.5204, 0.219, 0.0046], ["Si", 0.728, 0.0189, 0.004], ["Si", 0.5226, 0.7284, 0.9964], ["Si", 0.735, 0.528, 0.0006], ["O", 0.2549, 0.0011, 0.7578], ["Hf", 0.9969, 0.2617, 0.7236], ["O", 0.7642, 0.2744, 0.6105], ["Hf", 0.3327, 0.6273, 0.8277], ["O", 0.8606, 0.0306, 0.5942], ["O", 0.2194, 0.6762, 0.4994], ["O", 0.0099, 0.1197, 0.7705], ["O", 0.8256, 0.2749, 0.7509], ["O", 0.7982, 0.5916, 0.69], ["O", 0.5865, 0.4153, 0.9147], ["O", 0.0582, 0.4838, 0.5171], ["O", 0.4687, 0.7779, 0.9481], ["O", 0.0888, 0.9845, 0.8823], ["O", 0.4361, 0.2611, 0.961], ["Ta", 0.3937, 0.8987, 0.7875], ["O", 0.1309, 0.1228, 0.9853], ["O", 0.191, 0.2543, 0.7004], ["Ta", 0.3934, 0.4048, 0.5661], ["O", 0.2367, 0.2161, 0.7978], ["Hf", 0.8501, 0.1711, 0.8118], ["O", 0.8646, 0.8483, 0.8588], ["O", 0.6544, 0.1173, 0.7027], ["O", 0.2916, 0.7575, 0.7694], ["O", 0.0923, 0.2434, 0.6123], ["O", 0.1362, 0.125, 0.4863], ["Ta", 0.7867, 0.6908, 0.8346], ["Ta", 0.3146, 0.1783, 0.7362], ["O", 0.7334, 0.1794, 0.5125], ["O", 0.447, 0.7854, 0.8341], ["O", 0.0781, 0.6617, 0.739], ["O", 0.2334, 0.468, 0.5793], ["O", 0.1389, 0.9694, 0.6753], ["Hf", 0.3712, 0.8719, 0.9006], ["O", 0.3298, 0.4927, 0.9559], ["O", 0.1707, 0.5333, 0.8235], ["O", 0.3558, 0.5394, 0.7657], ["O", 0.2648, 0.3281, 0.8876], ["O", 0.7659, 0.5203, 0.5987], ["O", 0.0163, 0.4011, 0.6779], ["Hf", 0.713, 0.1305, 0.577], ["O", 0.2632, 0.0395, 0.5982], ["O", 0.0167, 0.2049, 0.8485], ["O", 0.3371, 0.2898, 0.6153], ["O", 0.9725, 0.662, 0.8384], ["O", 0.7612, 0.8003, 0.5227], ["O", 0.4895, 0.0459, 0.5242], ["O", 0.5485, 0.2901, 0.5729], ["Hf", 0.6227, 0.4078, 0.8475], ["Hf", 0.4043, 0.1312, 0.5787], ["O", 0.6785, 0.7266, 0.7811], ["O", 0.4407, 0.4745, 0.5087], ["Hf", 0.1237, 0.8523, 0.7333], ["O", 0.6334, 0.3938, 0.6792], ["O", 0.1354, 0.6174, 0.9858], ["O", 0.0866, 0.8779, 0.8025], ["O", 0.4021, 0.0878, 0.6906], ["O", 0.5371, 0.9798, 0.8886], ["O", 0.4468, 0.2832, 0.7429], ["Ta", 0.5332, 0.972, 0.676], ["O", 0.7774, 0.9477, 0.9584], ["Ta", 0.1351, 0.6183, 0.5519], ["O", 0.4899, 0.0596, 0.7896], ["Ta", 0.1598, 0.3863, 0.6386], ["Ta", 0.8879, 0.5972, 0.6344], ["O", 0.6306, 0.6273, 0.9848], ["O", 0.6512, 0.2393, 0.8055], ["O", 0.5634, 0.0708, 0.6138], ["O", 0.4349, 0.8749, 0.6386], ["O", 0.0366, 0.3896, 0.7765], ["O", 0.9409, 0.8761, 0.7185], ["O", 0.3171, 0.9842, 0.8435], ["O", 0.2932, 0.964, 0.9511], ["Ta", 0.8188, 0.9941, 0.7131], ["Hf", 0.0563, 0.8122, 0.8758], ["O", 0.9624, 0.9633, 0.5069], ["Ta", 0.676, 0.5986, 0.7377], ["Hf", 0.2479, 0.8663, 0.6267], ["Ta", 0.4127, 0.3837, 0.9157], ["O", 0.6217, 0.6247, 0.4856], ["O", 0.6289, 0.462, 0.7723], ["Hf", 0.0451, 0.0664, 0.6264], ["O", 0.4881, 0.8847, 0.7326], ["O", 0.8711, 0.7548, 0.6208], ["Hf", 0.7215, 0.9135, 0.8963], ["O", 0.2398, 0.7452, 0.8779], ["O", 0.0694, 0.9077, 0.5941], ["O", 0.0498, 0.5447, 0.6155], ["O", 0.7577, 0.5329, 0.8589], ["O", 0.9533, 0.2644, 0.9528], ["O", 0.8457, 0.5767, 0.7753], ["O", 0.2378, 0.7166, 0.5899], ["Ta", 0.8862, 0.3784, 0.9117], ["O", 0.6991, 0.8988, 0.6814], ["O", 0.4445, 0.5006, 0.8552], ["Ta", 0.3465, 0.6221, 0.7111], ["Ta", 0.0189, 0.5653, 0.7848], ["O", 0.2778, 0.4988, 0.6752], ["Hf", 0.9085, 0.863, 0.5592], ["Ta", 0.6444, 0.4021, 0.6158], ["O", 0.7324, 0.0725, 0.8589], ["Ta", 0.5581, 0.1126, 0.8442], ["O", 0.487, 0.2527, 0.8666], ["O", 0.6673, 0.748, 0.8766], ["O", 0.9261, 0.1165, 0.6809], ["O", 0.0034, 0.7724, 0.941], ["O", 0.813, 0.4818, 0.9553], ["O", 0.249, 0.7599, 0.6866], ["Hf", 0.6321, 0.2753, 0.7346], ["O", 0.7901, 0.3025, 0.8663], ["O", 0.9935, 0.7055, 0.5443], ["O", 0.5236, 0.632, 0.7055], ["O", 0.8734, 0.3648, 0.4836], ["Hf", 0.141, 0.3432, 0.8398], ["O", 0.0199, 0.441, 0.8839], ["O", 0.3217, 0.2534, 0.5247], ["O", 0.6284, 0.1241, 0.9863], ["Hf", 0.1386, 0.0516, 0.8217], ["O", 0.7865, 0.0224, 0.7744], ["O", 0.3722, 0.8668, 0.4838], ["O", 0.4993, 0.5028, 0.6026]]}, "structure_after_r2scan": {"lattice_angstrom": [[10.88, 0.0, 0.0], [0.0, 10.88, 0.0], [0.0, 0.0, 29.059]], "sites_fractional": [["Si", 0.0235, 0.0209, 0.4669], ["Si", 0.237, 0.2172, 0.4706], ["Si", 0.9797, 0.4619, 0.4665], ["Si", 0.2861, 0.7661, 0.4639], ["Si", 0.4787, 0.9816, 0.4731], ["Si", 0.7762, 0.2583, 0.4662], ["Si", 0.5199, 0.522, 0.4602], ["Si", 0.7206, 0.7256, 0.4725], ["Si", 0.1319, 0.3668, 0.4229], ["Si", 0.377, 0.1182, 0.4224], ["Si", 0.1289, 0.8715, 0.4237], ["Si", 0.3832, 0.6297, 0.4147], ["Si", 0.6289, 0.3682, 0.422], ["Si", 0.8845, 0.1245, 0.4187], ["Si", 0.6275, 0.8776, 0.4261], ["Si", 0.8742, 0.6224, 0.4269], ["Si", 0.0052, 0.2514, 0.3728], ["Si", 0.2494, 0.9972, 0.3746], ["Si", 0.9985, 0.7476, 0.3771], ["Si", 0.2496, 0.4985, 0.3746], ["Si", 0.4991, 0.2481, 0.3754], ["Si", 0.7508, 0.9995, 0.3757], ["Si", 0.5081, 0.7593, 0.3727], ["Si", 0.7517, 0.5005, 0.3756], ["Si", 0.125, 0.125, 0.3276], ["Si", 0.375, 0.375, 0.3276], ["Si", 0.125, 0.625, 0.3276], ["Si", 0.375, 0.875, 0.3276], ["Si", 0.625, 0.125, 0.3276], ["Si", 0.875, 0.375, 0.3276], ["Si", 0.625, 0.625, 0.3276], ["Si", 0.875, 0.875, 0.3276], ["Si", 0.0, 0.0, 0.2808], ["Si", 0.25, 0.25, 0.2808], ["Si", 0.0, 0.5, 0.2808], ["Si", 0.25, 0.75, 0.2808], ["Si", 0.5, 0.0, 0.2808], ["Si", 0.75, 0.25, 0.2808], ["Si", 0.5, 0.5, 0.2808], ["Si", 0.75, 0.75, 0.2808], ["Si", 0.125, 0.375, 0.234], ["Si", 0.375, 0.125, 0.234], ["Si", 0.125, 0.875, 0.234], ["Si", 0.375, 0.625, 0.234], ["Si", 0.625, 0.375, 0.234], ["Si", 0.875, 0.125, 0.234], ["Si", 0.625, 0.875, 0.234], ["Si", 0.875, 0.625, 0.234], ["Si", 0.0, 0.25, 0.1872], ["Si", 0.25, 0.0, 0.1872], ["Si", 0.0, 0.75, 0.1872], ["Si", 0.25, 0.5, 0.1872], ["Si", 0.5, 0.25, 0.1872], ["Si", 0.75, 0.0, 0.1872], ["Si", 0.5, 0.75, 0.1872], ["Si", 0.75, 0.5, 0.1872], ["Si", 0.125, 0.125, 0.1404], ["Si", 0.375, 0.375, 0.1404], ["Si", 0.125, 0.625, 0.1404], ["Si", 0.375, 0.875, 0.1404], ["Si", 0.625, 0.125, 0.1404], ["Si", 0.875, 0.375, 0.1404], ["Si", 0.625, 0.625, 0.1404], ["Si", 0.875, 0.875, 0.1404], ["Si", 0.997, 0.9987, 0.0933], ["Si", 0.2476, 0.2534, 0.0932], ["Si", 0.9966, 0.502, 0.0916], ["Si", 0.2477, 0.7562, 0.0934], ["Si", 0.496, 0.998, 0.0949], ["Si", 0.7478, 0.2552, 0.0929], ["Si", 0.498, 0.5012, 0.0932], ["Si", 0.7491, 0.7533, 0.0925], ["Si", 0.1234, 0.3769, 0.0439], ["Si", 0.3686, 0.1191, 0.049], ["Si", 0.1197, 0.8757, 0.0444], ["Si", 0.3765, 0.634, 0.048], ["Si", 0.6211, 0.3786, 0.0441], ["Si", 0.8702, 0.1246, 0.0475], ["Si", 0.6152, 0.8742, 0.0468], ["Si", 0.8732, 0.6317, 0.0434], ["Si", 0.0161, 0.2239, 0.0016], ["Si", 0.2241, 0.0223, 0.9999], ["Si", 0.0205, 0.7327, 0.9948], ["Si", 0.2321, 0.5326, 0.0036], ["Si", 0.5097, 0.2243, 0.0045], ["Si", 0.717, 0.0239, 0.0044], ["Si", 0.5141, 0.7328, 0.996], ["Si", 0.724, 0.5298, 0.9991], ["O", 0.2167, 0.0189, 0.7593], ["Hf", 0.9637, 0.2797, 0.723], ["O", 0.7328, 0.2418, 0.6088], ["Hf", 0.2992, 0.6461, 0.8265], ["O", 0.8212, 0.0101, 0.5939], ["O", 0.2477, 0.6786, 0.5074], ["O", 0.9772, 0.1461, 0.7725], ["O", 0.7918, 0.2907, 0.7499], ["O", 0.7745, 0.5873, 0.6883], ["O", 0.5559, 0.439, 0.9124], ["O", 0.0589, 0.4911, 0.5122], ["O", 0.4565, 0.7862, 0.9482], ["O", 0.056, 0.9996, 0.8853], ["O", 0.4233, 0.2697, 0.9612], ["Ta", 0.3544, 0.9125, 0.7898], ["O", 0.1233, 0.1281, 0.9862], ["O", 0.1583, 0.2654, 0.7003], ["Ta", 0.3888, 0.3975, 0.5585], ["O", 0.2054, 0.2322, 0.7983], ["Hf", 0.8183, 0.1937, 0.8121], ["O", 0.8384, 0.8623, 0.8625], ["O", 0.6168, 0.1227, 0.7059], ["O", 0.2311, 0.7901, 0.7816], ["O", 0.0612, 0.2336, 0.6154], ["O", 0.1278, 0.1206, 0.4859], ["Ta", 0.7559, 0.7143, 0.8318], ["Ta", 0.2809, 0.1889, 0.7367], ["O", 0.7298, 0.1825, 0.5112], ["O", 0.4185, 0.7971, 0.8334], ["O", 0.0366, 0.6794, 0.7375], ["O", 0.2342, 0.4648, 0.5749], ["O", 0.1025, 0.9762, 0.6758], ["Hf", 0.3515, 0.8779, 0.9017], ["O", 0.3112, 0.5014, 0.9567], ["O", 0.1442, 0.5449, 0.8202], ["O", 0.3276, 0.5857, 0.7582], ["O", 0.2373, 0.3434, 0.8874], ["O", 0.7667, 0.4897, 0.5996], ["O", 0.9804, 0.4207, 0.6755], ["Hf", 0.6752, 0.1073, 0.5689], ["O", 0.2643, 0.007, 0.5879], ["O", 0.9834, 0.2287, 0.8522], ["O", 0.3082, 0.2806, 0.6108], ["O", 0.9441, 0.6809, 0.8366], ["O", 0.7534, 0.7872, 0.5219], ["O", 0.509, 0.0452, 0.5245], ["O", 0.5286, 0.276, 0.5697], ["Hf", 0.5906, 0.4304, 0.8454], ["Hf", 0.3839, 0.1246, 0.5753], ["O", 0.6576, 0.747, 0.776], ["O", 0.4347, 0.4653, 0.5024], ["Hf", 0.0871, 0.8669, 0.7371], ["O", 0.6112, 0.3856, 0.6757], ["O", 0.1245, 0.6256, 0.9863], ["O", 0.0381, 0.9065, 0.8036], ["O", 0.3654, 0.0924, 0.6914], ["O", 0.5079, 0.996, 0.888], ["O", 0.4126, 0.296, 0.7413], ["Ta", 0.4961, 0.9736, 0.6774], ["O", 0.7624, 0.9541, 0.9577], ["Ta", 0.1307, 0.6197, 0.5497], ["O", 0.4495, 0.0777, 0.791], ["Ta", 0.1513, 0.379, 0.6312], ["Ta", 0.8876, 0.5592, 0.6378], ["O", 0.6228, 0.6326, 0.9828], ["O", 0.6194, 0.2558, 0.8053], ["O", 0.5294, 0.0627, 0.6152], ["O", 0.4029, 0.8637, 0.6442], ["O", 0.0039, 0.4041, 0.7755], ["O", 0.9038, 0.8934, 0.7208], ["O", 0.2803, 0.9946, 0.8464], ["O", 0.2754, 0.9685, 0.9515], ["Ta", 0.7767, 0.0063, 0.7165], ["Hf", 0.0273, 0.8265, 0.8787], ["O", 0.9458, 0.9665, 0.5092], ["Ta", 0.6541, 0.6124, 0.7343], ["Hf", 0.2123, 0.8706, 0.6293], ["Ta", 0.3887, 0.391, 0.9167], ["O", 0.6175, 0.6178, 0.4836], ["O", 0.5975, 0.4773, 0.7681], ["Hf", 0.9889, 0.0669, 0.6287], ["O", 0.4473, 0.8909, 0.7353], ["O", 0.8931, 0.7151, 0.6167], ["Hf", 0.6945, 0.9337, 0.8967], ["O", 0.2129, 0.7556, 0.8794], ["O", 0.0449, 0.918, 0.5958], ["O", 0.041, 0.5117, 0.6046], ["O", 0.7144, 0.5614, 0.8548], ["O", 0.9459, 0.2639, 0.9533], ["O", 0.8152, 0.5882, 0.7747], ["O", 0.1992, 0.7091, 0.6006], ["Ta", 0.8758, 0.3733, 0.911], ["O", 0.6617, 0.9028, 0.6853], ["O", 0.4122, 0.5127, 0.8502], ["Ta", 0.3312, 0.6273, 0.6986], ["Ta", 0.9866, 0.5809, 0.784], ["O", 0.2529, 0.4931, 0.6698], ["Hf", 0.8967, 0.8497, 0.5584], ["Ta", 0.634, 0.3831, 0.6132], ["O", 0.7046, 0.0935, 0.8607], ["Ta", 0.5289, 0.1289, 0.844], ["O", 0.4579, 0.2665, 0.8673], ["O", 0.6326, 0.7779, 0.8704], ["O", 0.8834, 0.1265, 0.6835], ["O", 0.9863, 0.7799, 0.9433], ["O", 0.7943, 0.4764, 0.9523], ["O", 0.2261, 0.7656, 0.693], ["Hf", 0.5978, 0.2858, 0.7344], ["O", 0.7633, 0.3282, 0.8643], ["O", 0.0073, 0.7226, 0.5321], ["O", 0.5088, 0.6385, 0.697], ["O", 0.8716, 0.3661, 0.4832], ["Hf", 0.1155, 0.3617, 0.8397], ["O", 0.996, 0.461, 0.8838], ["O", 0.3135, 0.2458, 0.5203], ["O", 0.617, 0.1289, 0.9854], ["Hf", 0.1053, 0.0683, 0.8251], ["O", 0.7528, 0.0385, 0.778], ["O", 0.3786, 0.8719, 0.4848], ["O", 0.4939, 0.4901, 0.5968]]}, "definitions": "The barrier for holes is the channel's valence edge less the insulator's, and that for electrons is the insulator's conduction edge less the channel's. By our own rule, the glass's valence edge passes over one filled level for every 20 anions, which in oxides usually puts it 0.2 to 0.7 eV under the highest, and with nitrogen can put it further. Its conduction edge passes over up to as many empty levels that are spread over fewer than ten atoms.", "run_times": ["r²SCAN and HSE06 on the channel's crystal in our DFT code (8 atoms): 26 s on 16 vCPUs (Intel Xeon).", "melt, quench and vibrations of the glass with PET-MAD, 6 runs (104 atoms): 1,534 to 1,599 s each on 4 vCPUs (AMD EPYC).", "r²SCAN relaxation of the glass in our DFT code, 6 runs (104 atoms): 231 to 659 s each on 16 vCPUs (AMD EPYC, Intel Xeon).", "levels of the glass in our DFT code, once with HSE06 and twice with dielectric-dependent PBE0, 6 runs (104 atoms): 315 to 992 s each on 16 vCPUs (AMD EPYC, Intel Xeon).", "melt and quench of the insulator on the channel with PET-MAD, 10 runs (208 atoms): 1,028 to 1,961 s each on 16 vCPUs (AMD EPYC, Intel Xeon).", "r²SCAN relaxation of the stack in our DFT code, 10 runs (208 atoms): 125 to 600 s each on 16 vCPUs (AMD EPYC, Intel Xeon)."]}